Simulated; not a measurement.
{"material": "amorphous ScYO₃ on GaAs", "family": "amorphous insulators on silicon, germanium and other cubic channels", "design": {"channel": "GaAs", "host": "Y", "guest": "Sc", "share": 0.5, "nitrogen": 0}, "what": "one cell of amorphous ScYO₃", "formula": "Sc20Y20O60", "method": "Quenched from the melt with the learned potential PET-MAD, which also gave the vibrations, and relaxed with its cell in r²SCAN (our DFT code). The gap with vibrations is from one snapshot, so its difference from the gap at rest is noisy. A gap is at Γ. It passes over one filled level for every 20 anions, and up to as many empty ones that are spread over fewer than ten atoms. The optical permittivity is from r²SCAN in VASP.", "check_against_measurements": {"summary": "This method failed its check, against internal photoemission from one group on 12 channels and photoemission from seven groups on silicon. Between channels, a change in the insulator's conduction edge over the channel's valence edge was 0.68 eV off (root mean square), where 0.5 was allowed and predicting no change gives 0.70. A change of insulator was 0.69 eV off for electrons, against 0.64, and 0.87 for holes, against 0.92. Without silica, both were about twice as far off as predicting no change. Against internal photoemission, the conduction edges of insulators other than silica lay 0.5 eV too low on silicon, on average, and 0.5 eV too high on germanium. Barriers for holes were 0.7 eV too high on average, and Al₂O₃'s and HfO₂'s on silicon 0.9 to 2.3 eV too high. Nine of the alloy channels weren't compared, SiGe among them. The channel's gap, which the barrier for electrons subtracts, is unchecked, as are the density, the permittivity and the bonds.", "properties": {}}, "caveats": ["By our own rule, a cell is partly crystallised if its cations' strongest Bragg peak is over half a perfect crystal's. Glassy ones have 0.15 to 0.4 of it, and some lie between.", "The hybrid's gaps of these glasses can miss those of real films by about 2 eV either way. Silica's is 9.9 eV against a measured 8.9 (Afanas'ev and Stesmans, 2000)."], "quench_ps": 13.8, "partly_crystallised": true, "density_g_cm3": 4.524, "optical_permittivity_zz": 4.069, "gap_ev": {"r2scan": 4.399, "hse06": 5.466, "dielectric_dependent_pbe0": 6.174, "dielectric_dependent_pbe0_with_vibrations": 5.952}, "cations": {"Sc": {"anions_around": 5.9, "median_bond_angstrom": 2.118}, "Y": {"anions_around": 6.45, "median_bond_angstrom": 2.302}}, "largest_force_left_ev_angstrom": 0.03, "structure_from_learned_potential": {"lattice_angstrom": [[11.024, 0.0, 0.0], [0.0, 11.024, 0.0], [0.0, 0.0, 11.024]], "sites_fractional": [["Y", 0.5254, 0.9994, 0.7531], ["Y", 0.4415, 0.4228, 0.7408], ["O", 0.0143, 0.2424, 0.0633], ["Sc", 0.1132, 0.1999, 0.2188], ["Sc", 0.3049, 0.4625, 0.1752], ["O", 0.6923, 0.884, 0.8095], ["Y", 0.7704, 0.8237, 0.999], ["Sc", 0.3122, 0.7803, 0.643], ["O", 0.58, 0.5803, 0.3646], ["O", 0.0876, 0.5986, 0.2505], ["Y", 0.4666, 0.7243, 0.2319], ["O", 0.8979, 0.1069, 0.5549], ["Y", 0.7643, 0.6641, 0.2689], ["Sc", 0.6652, 0.9543, 0.4234], ["O", 0.6398, 0.7693, 0.1471], ["O", 0.959, 0.3297, 0.2844], ["O", 0.9575, 0.528, 0.0071], ["Y", 0.8657, 0.3763, 0.1081], ["O", 0.9543, 0.8659, 0.9248], ["O", 0.2192, 0.5023, 0.0157], ["Sc", 0.5488, 0.2037, 0.5181], ["Sc", 0.4039, 0.2016, 0.2475], ["Y", 0.8508, 0.1981, 0.3798], ["O", 0.0577, 0.4066, 0.7904], ["O", 0.541, 0.0951, 0.3609], ["O", 0.4653, 0.3567, 0.162], ["O", 0.7823, 0.0217, 0.3048], ["O", 0.434, 0.5988, 0.0801], ["Sc", 0.3153, 0.6352, 0.9362], ["O", 0.5564, 0.3741, 0.9053], ["Y", 0.0536, 0.6742, 0.0803], ["O", 0.5212, 0.849, 0.3924], ["Sc", 0.7032, 0.2717, 0.8122], ["O", 0.9576, 0.8857, 0.6412], ["Sc", 0.8132, 0.9973, 0.6878], ["Sc", 0.1255, 0.5185, 0.6558], ["Y", 0.9872, 0.2433, 0.6836], ["Y", 0.4495, 0.2106, 0.9687], ["O", 0.0937, 0.6156, 0.5025], ["Sc", 0.6642, 0.0819, 0.1685], ["O", 0.4725, 0.5949, 0.8494], ["O", 0.8271, 0.3825, 0.6957], ["Y", 0.9589, 0.0708, 0.9643], ["Y", 0.156, 0.32, 0.9395], ["Sc", 0.2512, 0.0924, 0.749], ["Y", 0.2733, 0.9661, 0.07], ["O", 0.6568, 0.0369, 0.5892], ["O", 0.703, 0.497, 0.1606], ["O", 0.7435, 0.7895, 0.4305], ["O", 0.6018, 0.1336, 0.8701], ["O", 0.3661, 0.6913, 0.4932], ["O", 0.7255, 0.6252, 0.9164], ["O", 0.2004, 0.3571, 0.2987], ["O", 0.7171, 0.2494, 0.1969], ["O", 0.368, 0.0339, 0.8909], ["O", 0.4907, 0.8161, 0.6616], ["O", 0.8029, 0.3606, 0.9289], ["Y", 0.0732, 0.7978, 0.7916], ["Sc", 0.8914, 0.4999, 0.8387], ["O", 0.8973, 0.7736, 0.1599], ["O", 0.7947, 0.0118, 0.0659], ["Y", 0.6212, 0.6993, 0.7678], ["O", 0.3132, 0.8579, 0.2409], ["O", 0.1009, 0.1468, 0.8396], ["O", 0.5298, 0.5452, 0.5997], ["O", 0.5886, 0.3108, 0.6612], ["Y", 0.9107, 0.7123, 0.5364], ["Y", 0.2376, 0.2723, 0.4849], ["O", 0.2688, 0.1235, 0.3373], ["O", 0.084, 0.0036, 0.1216], ["O", 0.4051, 0.1035, 0.601], ["O", 0.6898, 0.3119, 0.4307], ["O", 0.8605, 0.5469, 0.4141], ["O", 0.1461, 0.1334, 0.5955], ["O", 0.2323, 0.6504, 0.7548], ["O", 0.3316, 0.5812, 0.3013], ["O", 0.0083, 0.8446, 0.3862], ["O", 0.2187, 0.8834, 0.5043], ["Sc", 0.0325, 0.4717, 0.3767], ["Sc", 0.573, 0.7105, 0.5053], ["O", 0.4812, 0.0821, 0.1268], ["O", 0.0619, 0.3696, 0.5334], ["O", 0.268, 0.2089, 0.0964], ["O", 0.8489, 0.1324, 0.7974], ["Sc", 0.5898, 0.524, 0.0012], ["O", 0.0197, 0.0893, 0.3413], ["Sc", 0.404, 0.5141, 0.4613], ["Sc", 0.0534, 0.992, 0.5065], ["Y", 0.1914, 0.7283, 0.3708], ["Sc", 0.9492, 0.9402, 0.2432], ["O", 0.9767, 0.6305, 0.723], ["O", 0.4415, 0.3238, 0.4097], ["O", 0.2132, 0.7777, 0.9914], ["O", 0.3195, 0.2797, 0.8251], ["Sc", 0.6109, 0.388, 0.2757], ["O", 0.7315, 0.6564, 0.6173], ["O", 0.2238, 0.9111, 0.7393], ["Y", 0.7163, 0.461, 0.5582], ["Y", 0.3683, 0.975, 0.4186], ["O", 0.2956, 0.4367, 0.5921]]}, "structure_after_r2scan": {"lattice_angstrom": [[11.054, 0.152, 0.139], [0.152, 10.814, 0.143], [0.139, 0.143, 11.175]], "sites_fractional": [["Y", 0.5242, 0.0018, 0.751], ["Y", 0.4393, 0.4252, 0.7434], ["O", 0.014, 0.2384, 0.0668], ["Sc", 0.113, 0.201, 0.222], ["Sc", 0.2956, 0.4728, 0.1804], ["O", 0.6925, 0.8841, 0.8065], ["Y", 0.7684, 0.8222, 0.9973], ["Sc", 0.3146, 0.777, 0.6436], ["O", 0.5828, 0.5785, 0.3683], ["O", 0.1052, 0.5971, 0.2428], ["Y", 0.4684, 0.7252, 0.233], ["O", 0.8969, 0.1138, 0.5537], ["Y", 0.7617, 0.6627, 0.2708], ["Sc", 0.6649, 0.9575, 0.4236], ["O", 0.6396, 0.772, 0.1446], ["O", 0.9621, 0.3333, 0.2814], ["O", 0.958, 0.5304, 0.0038], ["Y", 0.864, 0.3782, 0.1074], ["O", 0.9564, 0.8558, 0.9279], ["O", 0.2211, 0.4996, 0.0136], ["Sc", 0.5478, 0.2067, 0.5189], ["Sc", 0.4017, 0.2007, 0.247], ["Y", 0.8499, 0.2013, 0.3772], ["O", 0.056, 0.4031, 0.7889], ["O", 0.54, 0.0981, 0.3617], ["O", 0.4596, 0.3603, 0.1638], ["O", 0.7847, 0.0231, 0.3061], ["O", 0.429, 0.6074, 0.0799], ["Sc", 0.3146, 0.6366, 0.9364], ["O", 0.5565, 0.3739, 0.9064], ["Y", 0.0523, 0.6789, 0.0759], ["O", 0.5276, 0.8508, 0.3842], ["Sc", 0.7038, 0.2728, 0.815], ["O", 0.9562, 0.8864, 0.639], ["Sc", 0.8113, 0.0004, 0.6852], ["Sc", 0.1263, 0.5153, 0.6532], ["Y", 0.9874, 0.2419, 0.6846], ["Y", 0.448, 0.2069, 0.9686], ["O", 0.0956, 0.6128, 0.4981], ["Sc", 0.6668, 0.0834, 0.1723], ["O", 0.4736, 0.5988, 0.8498], ["O", 0.8246, 0.3855, 0.6994], ["Y", 0.9583, 0.0688, 0.9667], ["Y", 0.1529, 0.3203, 0.9405], ["Sc", 0.2506, 0.0903, 0.751], ["Y", 0.269, 0.9639, 0.0699], ["O", 0.6558, 0.0405, 0.586], ["O", 0.6966, 0.5007, 0.1594], ["O", 0.7451, 0.7891, 0.4287], ["O", 0.5999, 0.1318, 0.8644], ["O", 0.3712, 0.7018, 0.4877], ["O", 0.7241, 0.6225, 0.914], ["O", 0.2022, 0.3541, 0.2979], ["O", 0.7201, 0.2523, 0.2012], ["O", 0.3696, 0.0299, 0.8919], ["O", 0.4925, 0.8201, 0.6549], ["O", 0.8064, 0.3543, 0.9314], ["Y", 0.0702, 0.7961, 0.7852], ["Sc", 0.8901, 0.5003, 0.8385], ["O", 0.8946, 0.7709, 0.1637], ["O", 0.793, 0.0112, 0.0652], ["Y", 0.623, 0.7, 0.7655], ["O", 0.3144, 0.8616, 0.2436], ["O", 0.1009, 0.1442, 0.8429], ["O", 0.5276, 0.5491, 0.6024], ["O", 0.5887, 0.3107, 0.6618], ["Y", 0.9108, 0.7109, 0.5333], ["Y", 0.2424, 0.2691, 0.4883], ["O", 0.2689, 0.122, 0.344], ["O", 0.0785, 0.9912, 0.1214], ["O", 0.4007, 0.1098, 0.6015], ["O", 0.687, 0.3139, 0.4306], ["O", 0.865, 0.5463, 0.4123], ["O", 0.1445, 0.1297, 0.599], ["O", 0.2319, 0.6447, 0.7524], ["O", 0.3376, 0.5811, 0.3078], ["O", 0.0085, 0.842, 0.388], ["O", 0.2136, 0.8828, 0.5079], ["Sc", 0.0379, 0.4718, 0.3742], ["Sc", 0.5737, 0.7131, 0.5048], ["O", 0.4901, 0.0863, 0.1288], ["O", 0.0655, 0.3692, 0.5329], ["O", 0.266, 0.1948, 0.098], ["O", 0.8504, 0.1285, 0.7973], ["Sc", 0.5852, 0.5246, 0.0018], ["O", 0.0193, 0.0875, 0.3395], ["Sc", 0.4083, 0.5156, 0.4647], ["Sc", 0.0531, 0.9939, 0.5044], ["Y", 0.1927, 0.731, 0.3697], ["Sc", 0.9469, 0.9363, 0.2452], ["O", 0.9763, 0.6303, 0.7189], ["O", 0.4411, 0.3275, 0.4095], ["O", 0.2119, 0.7797, 0.9906], ["O", 0.3186, 0.281, 0.829], ["Sc", 0.6044, 0.3886, 0.2762], ["O", 0.7314, 0.6545, 0.6151], ["O", 0.2277, 0.9074, 0.7414], ["Y", 0.7152, 0.4589, 0.5586], ["Y", 0.3691, 0.9691, 0.4227], ["O", 0.2979, 0.4352, 0.5936]]}, "run_times": ["r²SCAN and HSE06 on the channel's crystal in our DFT code (8 atoms): 46 s on 16 vCPUs (Intel Xeon).", "melt, quench and vibrations of the glass with PET-MAD, 6 runs (100 atoms): 1,968 to 2,043 s each on 4 vCPUs (AMD EPYC).", "r²SCAN relaxation of the glass in our DFT code, 6 runs (100 atoms): 74 to 296 s each on 16 vCPUs (AMD EPYC).", "levels of the glass in our DFT code, once with HSE06 and twice with dielectric-dependent PBE0, 6 runs (100 atoms): 212 to 437 s each on 16 vCPUs (AMD EPYC, Intel Xeon).", "melt and quench of the insulator on the channel with PET-MAD, 10 runs (230 atoms): 537 to 1,473 s each on 16 vCPUs (AMD EPYC, Intel Xeon).", "r²SCAN relaxation of the stack in our DFT code, 10 runs (230 atoms): 190 to 780 s each on 16 vCPUs (AMD EPYC, Intel Xeon)."]}